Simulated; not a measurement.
{"material": "amorphous Ni₅₀W₅₀", "nominal_atomic_percent": {"Ni": 50.0, "W": 50.0}, "how_its_cells_were_made": "The learned potential PET-MAD-S 1.6 cooled 6 melts of about 100 atoms (starting temperature 2100 to 2600 K) at 16 to 20 K/ps, with its pressure corrected to DFT's, to 45% of their starting temperature, and then to 300 K in a few ps. VASP, in r²SCAN at one k-point, without spin, then relaxed each glass's atoms and volume at 0 K. So fast a quench leaves more disorder than a real glass has, and the composition may really crystallise or unmix.", "cell": "Number 6 of 6. One cell's values scatter about the glass's.", "atoms_in_the_cell": {"Ni": 50, "W": 50}, "structure": {"method": "A learned potential's quench, relaxed in r²SCAN by VASP.", "cubic_cell_side_angstrom": 11.006, "positions_angstrom": {"Ni": [[9.96, 10.81, 6.59], [7.26, 10.99, 0.53], [9.35, 0.41, 10.69], [2.66, 7.36, 9.39], [4.31, 3.84, 4.41], [9.44, 1.39, 8.54], [1.07, 3.82, 10.17], [9.07, 7.58, 8.71], [8.37, 9.07, 10.57], [1.16, 0.58, 0.9], [0.83, 10.69, 4.81], [5.0, 10.04, 4.96], [2.88, 1.87, 10.65], [7.11, 1.64, 7.83], [6.67, 6.67, 1.8], [10.0, 1.41, 1.7], [8.7, 4.7, 0.73], [6.14, 5.27, 8.65], [10.58, 9.57, 0.64], [8.96, 7.14, 4.99], [3.05, 0.23, 5.89], [3.3, 8.12, 0.64], [9.44, 7.24, 0.61], [0.84, 7.58, 0.12], [0.92, 1.58, 3.2], [7.31, 4.4, 2.69], [4.71, 7.16, 8.09], [2.5, 2.21, 4.75], [7.55, 2.36, 4.1], [0.08, 3.31, 5.1], [6.3, 9.21, 6.78], [1.35, 5.42, 8.46], [5.5, 2.88, 2.55], [9.27, 9.63, 4.48], [5.42, 1.69, 0.41], [3.27, 10.93, 3.51], [4.27, 9.09, 9.7], [9.89, 1.16, 4.4], [0.95, 2.89, 1.25], [8.58, 8.76, 6.65], [2.34, 2.91, 8.4], [8.2, 0.27, 2.99], [5.28, 0.53, 6.93], [7.75, 6.18, 10.16], [3.93, 2.62, 6.69], [7.48, 2.02, 10.11], [4.02, 3.72, 0.29], [4.86, 7.71, 5.62], [0.48, 7.68, 8.54], [10.6, 10.53, 2.77]], "W": [[6.9, 8.53, 4.18], [5.74, 0.0, 9.57], [7.67, 2.23, 1.53], [6.36, 4.24, 0.17], [1.4, 9.91, 7.41], [10.77, 8.0, 2.89], [5.92, 8.81, 0.83], [3.22, 0.56, 8.53], [2.04, 4.29, 6.18], [0.1, 5.37, 1.44], [8.77, 4.57, 5.16], [5.78, 0.03, 2.6], [10.76, 3.59, 7.9], [10.3, 5.69, 9.84], [10.32, 6.01, 6.99], [10.94, 8.39, 5.9], [6.65, 8.2, 9.12], [0.45, 5.99, 4.52], [6.49, 3.45, 6.27], [3.94, 9.35, 7.25], [9.84, 2.9, 10.63], [4.6, 5.24, 2.25], [5.11, 2.68, 8.99], [1.75, 9.57, 2.11], [5.01, 6.57, 10.64], [2.11, 6.9, 2.39], [2.36, 8.72, 4.75], [0.93, 1.46, 6.69], [3.64, 4.91, 8.93], [3.25, 2.0, 2.14], [1.88, 4.12, 3.19], [9.93, 3.52, 2.92], [2.49, 5.61, 0.19], [9.0, 2.22, 6.3], [1.81, 9.74, 10.19], [4.46, 8.47, 3.02], [10.37, 9.78, 9.11], [8.89, 6.2, 2.83], [3.38, 6.15, 4.43], [5.02, 1.51, 4.64], [2.32, 7.01, 6.84], [8.37, 9.07, 2.04], [7.95, 10.44, 8.34], [3.81, 10.68, 0.81], [8.15, 3.93, 8.5], [7.15, 6.6, 6.78], [6.28, 5.85, 4.45], [7.45, 0.1, 5.45], [0.74, 1.25, 9.5], [4.63, 5.24, 6.55]]}}, "density": {"method": "The volume that VASP's r²SCAN gave after the learned potential's quench.", "known_error": "Against 31 measured amorphous metals it was 3% high on average, and its root-mean-square error in a change was 9%.", "g_per_cm3": 15.1}, "resistivity": {"method": "Calculated by the Kubo–Greenwood formula, in r²SCAN without spin, by our plane-wave PAW DFT code, at 500 eV on a shifted 3×3×3 mesh. The formula's delta function is broadened to a half-width of 0.1 eV at 1/e of its height. The conductivity is averaged over the axes. The structure is VASP's relaxed one, with no thermal motion, so the temperature enters only by the Fermi function. Spin–orbit coupling, localisation beyond the cell, and a real sample's impurities, voids and surfaces are left out.", "known_error": "It narrowly missed our bar on 93 measured amorphous metals with under 40% of Mn, Fe and Co. It was about 10% low on average, and the root-mean-square error of the logarithm was 26% (32% among films), against 53% for one constant. By a split made afterwards, the 71 that are based on transition metals give 21% against 28%, with 83% of clearly different pairs in the right order, where our bar is 85%. All ten that measure over 300 µΩ cm came out at 0.4 to 0.7 of that. Only one of the 93 held nitrogen, and none was a boride or phosphide of an early transition metal.", "at_300_k_microohm_cm": 134.0, "at_other_broadenings_microohm_cm": {"0.05 eV": 140.0, "0.2 eV": 131.0, "0.4 eV": 130.0}, "notes_on_the_results": {"cautions": ["Among the checked alloys that were calculated at 100 to 200 µΩ cm, one constant did as well as this method (22%), so a small difference from another such alloy may not be real."]}}, "density_of_states": {"method": "Our sums over the same levels, in r²SCAN without spin, by our plane-wave PAW DFT code, each broadened by exp(−x²/s²) with s = 0.15 eV, and counting both spins.", "known_error": "It wasn't checked against measurements. A measured Sommerfeld coefficient is larger than the bare one, by the electrons' coupling to vibrations and spins.", "at_the_fermi_level_per_ev_and_atom": 0.82}, "run_times": ["r²SCAN ground state and Kubo–Greenwood sums in our DFT code (100 atoms): 264 s on 16 vCPUs (AMD EPYC)."]}